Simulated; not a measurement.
{"formula": "Fr3GaF6", "space_group": "Fm-3m", "property": "band gap", "method": {"name": "HSE06, without phonons or spin–orbit coupling, but for the values that name the coupling", "program": "dft"}, "notes": ["The change that spin–orbit coupling makes to the gap is from HSE06 made self-consistent with it.", "The remaining notes are on the crystal's structure and ground state.", "Nearly all the compounds of Fr from which the hull is built are copies of like elements' compounds, so a missing competing phase is likelier than usual."], "structure": {"cell": {"a": 9.564}, "sites": [["Fr", "4a", 0, 0, 0], ["Fr", "8c", 0.25, 0.25, 0.25], ["Ga", "4b", 0.5, 0.5, 0.5], ["F", "24e", 0.301, 0, 0]], "relaxed_in": "r²SCAN", "starting_structure": "a guess, made by putting other elements into another crystal's structure, with its cell estimated from like compounds, by learned potentials and a fit to DFT's volumes"}, "values": {"band_gap_eV": 7.3, "gap_type": "indirect", "valence_top_at": "L", "conduction_bottom_at": "Γ", "least_direct_gap_eV": 7.64, "least_direct_gap_at": "Γ", "band_gap_with_spin_orbit_eV": 6.91, "least_direct_gap_with_spin_orbit_eV": 7.46}, "ground_state": {"method": "r²SCAN", "program": "dft", "energy_above_hull_meV_per_atom": 0, "band_gap_eV": 6.24, "band_gap_with_spin_orbit_eV": 5.98, "magnetic_order": "none"}, "notes_on_the_results": {"on_the_method": {"known_error": "In our tests on 19 halides to which it gave over 6 eV, HSE06 was 2 eV narrower than the measured gap on average."}}, "run_times": {"this_property": ["HSE06 single point with band energies, 2 runs (10 atoms): 8 s (3×3×3 k-mesh, bands at 3 k-points) and 8 s (16 k-points, bands at 1 k-point) on 16 vCPUs.", "HSE06+SOC single point with band energies (10 atoms, 16 k-points, bands at 1 k-point): 3.1 min on 32 vCPUs (Intel Xeon).", "Together these used 1.7 vCPU-hours."]}}